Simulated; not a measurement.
{"property": "adsorption energy", "adsorbate": "Bi(OtBu)3", "adsorbate_name": "tris(tert-butoxo)bismuth", "adsorbate_formula": "C12H27BiO3", "surface": "α-cristobalite SiO₂(101) with 4.9 single silanols per nm²", "series": ["Adsorption of compounds of Bi on α-cristobalite SiO₂(101) with 4.9 single silanols per nm², changing the ligands", "Adsorption of Bi(OtBu)3 on the metals, nitrides and oxides that meet in selective deposition, changing the surface"], "definition": "The energy of the slab with one adsorbate, less those of the relaxed clean slab and the free adsorbate, so that a negative one means binding. It has no zero-point, thermal or spin–orbit term.", "method": "Plane-wave PAW DFT, with a dipole correction and Gaussian smearing of 0.01 eV, extrapolated to none. r²SCAN+rVV10 relaxed the slabs at a cutoff of 570 eV with the Γ point. rev-vdW-DF2, RPBE-D3, HSE06-D3 and ωB97M-V are self-consistent single points on those structures, at 510 eV (570 for ωB97M-V). D3 is the dftd3 library's, with zero damping for RPBE and Becke–Johnson damping for HSE06. The free adsorbate is in a box, at Γ, relaxed from a conformer that the learned potential OrbMol chose. The DFT code's cutoffs are the middle of a smooth edge, and its single points have its search for lower electronic states. The slab's runs have no spin, and that with the adsorbate was tested for a magnetic state.", "slab": "The slab was cut from the bulk crystal, with two sheets of tetrahedra. Its lowest layers are held at the bulk's places, and their cut bonds are capped with H. Its top was annealed with the learned potential PET-MAD-S 1.6, and r²SCAN+rVV10 then chose among several forms. Its cell has 64 O, 32 Si and 16 H, and one adsorbate on one side, which is 0.61 per nm².", "search": "The learned potential PET-MAD with D3 and another learned potential proposed poses from 240 starts and 48 further moves. DFT took a few steps in 10 trials, and went on to relax 4. The search was for the whole molecule, and didn't look for its reactions, whose products may lie much lower. Starts were put in contact, so a barrier may lie between the gas and a structure here.", "known_errors": "Against 14 measured energies of small molecules on hydroxylated silica, r²SCAN+rVV10 failed our check. It missed them by 0.51 eV on average (95% of their mean), mostly binding too strongly, and changes between like cases by 0.30 eV (326%). The other methods' errors in the energies were 83% in rev-vdW-DF2, 78% in RPBE-D3, 101% in HSE06-D3 and 93% in ωB97M-V. All but one of those cases set a powder against the best site of a small patch of glass, which has deep hollows and strained Si. They leave out additions across a Si–O bond, by a rule made after the first results. On quartz, the one crystal, r²SCAN+rVV10's error was 5%. None of those adsorbates had Bi. In 76 adsorptions of molecules on silicon and, less often, its oxide and nitride, mostly weak ones, the mean differences from our values corrected to CCSD(T) were 8% (0.05 eV) for r²SCAN+rVV10, 10% for rev-vdW-DF2, 12% for ωB97M-V, 15% for RPBE-D3 and 17% for HSE06-D3. In 70 random cases, two searches that were at least as thorough as this one differed by over 0.05 eV in five (by up to 1.2 eV, or about 50%), and in a sixth only one of them found a minimum with the molecule whole. So a lower structure is missed in a few per cent or more. In 25 cases, 1.3 to 2 times the area moved the energy by 0.02 eV on average (1%), and 0.19 at most. In 27 cases on nine crystalline faces, a slab half as thick again moved it by 0.01 eV on average (1%) and 0.08 at most, but on rutile TiO₂(110) the thickness moved it by up to 0.3 eV (12%).", "adsorption_energy_eV": {"r²SCAN+rVV10": -1.67, "rev-vdW-DF2": -1.48, "RPBE-D3": -1.48, "HSE06-D3": -1.76, "ωB97M-V": -1.7}, "agreement": "The 5 functionals agree on the sign. They span 0.28 eV, or 17% of r²SCAN+rVV10's value.", "log10_of_the_desorption_rate_per_s": {"about": "Only an estimate, which takes the binding energy for the barrier. Its prefactor of 1e16 per second is assumed, and could be off by two or three powers of ten. Each 0.1 eV of error in the energy is about another, and r²SCAN+rVV10 mostly binds too strongly, so the true rate is probably higher, and may lie outside the range. A reaction may come first.", "150 °C": {"r²SCAN+rVV10": -4, "range_over_the_functionals": [-5, -2]}, "300 °C": {"r²SCAN+rVV10": 1, "range_over_the_functionals": [1, 3]}}, "in_r²SCAN+rVV10": {"geometry": {"about": "A bond here is a distance within 0.4 Å of the sum of two covalent radii, or 0.3 Å with H.", "binding": "No atom of it is within bonding distance of the surface. It accepts 2 hydrogen bonds.", "hydrogen_bonds_ang": [{"surface O–H···O": 1.63}, {"surface O–H···O": 1.69}], "height_of_its_lowest_Bi_over_the_outermost_O_ang": 1.1, "its_most_changed_bonds_free_and_adsorbed_ang": {"Bi–O": [[2.052, 2.126], [2.065, 2.091], [2.09, 2.07]], "C–O": [[1.438, 1.46], [1.435, 1.452], [1.428, 1.442]]}, "largest_move_in_the_slab_but_for_H_ang": {"O": 0.31}, "shortest_distance_to_its_periodic_images_ang": 4.48}, "parts_of_the_energy_eV": {"straining_the_slab": 0.42, "straining_the_adsorbate": 0.13, "between_its_periodic_images_without_the_slab": -0.02, "joining_the_two_in_those_shapes": -2.2}, "rVV10's_term_within_the_whole_eV": -0.7, "bader_charges_e": {"net_on_the_adsorbate's_atoms": 0.12, "at_its_closest_bonds_before_and_after": {"surface H (which had bonds to 1 O)": [0.62, 0.65], "adsorbate O (which had bonds to 1 C and 1 Bi)": [-1.15, -1.17]}}, "dipole_of_the_free_adsorbate_debye": 2.36, "shift_of_the_vacuum_level_on_adsorption_eV": -0.34, "structure": {"about": "In Å, from the slab's nearest atom, with z along the outward normal.", "cell_ang": [[12.857, 0.0, 0.0], [-2.052, 12.692, 0.0], [0.0, 0.0, 32.0]], "adsorbate": ["Bi 0.01 2.91 0.47", "C -2.93 5.91 1.27", "C -1.62 5.29 1.72", "C -0.44 6.04 1.11", "C -1.51 5.27 3.24", "O -1.64 3.91 1.27", "H -3.78 5.33 1.65", "H -3.03 6.94 1.64", "H -2.99 5.95 0.18", "H -0.46 7.09 1.41", "H 0.51 5.62 1.45", "H -0.48 6.02 0.02", "H -1.53 6.28 3.65", "H -2.34 4.70 3.67", "H -0.58 4.79 3.54", "C 3.44 3.69 1.43", "C 2.55 2.73 2.22", "C 2.91 2.77 3.70", "C 2.70 1.32 1.66", "O 1.18 3.18 2.16", "H 3.20 3.65 0.36", "H 3.30 4.71 1.78", "H 4.49 3.42 1.54", "H 2.78 3.77 4.09", "H 3.95 2.46 3.85", "H 2.26 2.09 4.26", "H 2.02 0.63 2.18", "H 3.72 0.96 1.79", "H 2.48 1.28 0.59", "C -1.37 -0.98 2.08", "C -1.52 0.54 2.13", "C -2.99 0.94 2.10", "C -0.86 1.10 3.38", "O -0.87 1.03 0.92", "H -1.84 -1.39 1.19", "H -1.84 -1.43 2.95", "H -0.31 -1.26 2.08", "H -3.49 0.58 1.20", "H -3.09 2.02 2.15", "H -3.51 0.51 2.96", "H -0.93 2.18 3.41", "H 0.20 0.83 3.42", "H -1.35 0.69 4.26"], "nearest_atoms_of_the_slab": ["H 0.00 0.00 0.00", "H -2.81 3.37 0.18", "H -2.41 0.02 -0.67", "O -3.10 -0.59 -0.96", "H 3.18 6.01 -0.60", "O 0.52 -0.44 -0.73", "O 2.32 5.77 -0.96", "O 1.95 1.44 -2.00", "O -3.28 2.96 -0.59", "O -0.62 6.97 -2.54", "O -1.77 4.62 -1.99", "O 3.10 3.78 -2.56", "Si -0.75 5.41 -2.97", "H 6.02 5.12 -0.55", "O -1.24 8.95 -0.98", "H 1.37 8.91 -0.37", "O 6.25 2.64 -1.00", "Si -3.05 3.62 -2.04", "O 0.72 4.76 -2.76", "O -4.37 4.45 -2.46", "Si 2.25 5.16 -2.46", "Si 0.71 0.38 -2.10", "O -0.62 1.27 -2.42", "H 0.60 -2.81 -0.82", "H -5.72 2.54 -0.62", "Si -1.47 8.34 -2.47", "O -3.00 7.91 -2.79", "Si 3.00 2.22 -2.96"]}}, "orbital_levels_from_the_vacuum_eV": {"about": "A thin slab's edges differ from a thick crystal's, and may be those of either face. An empty level within 1.2 eV of the vacuum is left out.", "r²SCAN+rVV10": {"clean_slab_over_the_whole_zone": {"highest_filled": -8.31, "lowest_empty": -1.59}, "free_adsorbate": {"highest_filled": -5.92}, "with_the_adsorbate_on_the_mesh": {"highest_filled": -6.32, "lowest_empty": -1.67, "shares_of_those_on_the_adsorbate": [0.97, 0.84]}}, "HSE06": {"clean_slab_over_the_whole_zone": {"highest_filled": -9.17, "lowest_empty": -1.4}, "free_adsorbate": {"highest_filled": -6.62}, "with_the_adsorbate_on_the_mesh": {"highest_filled": -7.04, "lowest_empty": -1.42, "shares_of_those_on_the_adsorbate": [0.97, 0.83]}}}, "runs_below": "They are those on the slab with its adsorbate, and any that ran out of memory. The references' had like inputs, and are left out with their warnings. The first steps were stopped after six on purpose, which the DFT code can call a failure.", "run_times": ["relaxations with a learned potential, and not DFT (155 atoms): 60 s on one shared H100.", "search for poses with the learned potential PET-MAD-S 1.6.0 and D3 (155 atoms): 4,351 s on 16 vCPUs (AMD EPYC).", "r²SCAN+rVV10 first steps from several poses in the DFT code, 3 runs (155 atoms): 305 to 468 s each on 8 vCPUs (AMD EPYC).", "r²SCAN+rVV10 relaxation, 4 runs (155 atoms): 178 to 636 s each on 8 vCPUs (AMD EPYC).", "run in the DFT code that needed more memory, 2 runs: 138 to 163 s each on 8 vCPUs (AMD EPYC).", "r²SCAN+rVV10 single point, 2 runs (155 atoms): 82 to 174 s each on 16 vCPUs (AMD EPYC).", "rev-vdW-DF2 and RPBE single points (155 atoms): 64 s on 8 vCPUs (AMD EPYC).", "HSE06 single point (155 atoms): 13 s on one H200.", "ωB97M-V single point (155 atoms): 21 s on one H200."]}